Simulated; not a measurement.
{"material": "Pd2Ge", "space_group": "P-62m (189)", "method": "Plane-wave PAW DFT in our DFT code, on a perfect, fully ordered crystal, which may really be disordered, or stable only at another pressure or temperature. The main method, r²SCAN, relaxed it at 0 K within its space group, and searched its primitive cell for a lower electronic or magnetic state. Its Fermi surface is in r²SCAN, PBEsol, LAK (the meta-GGA of Lebeda, Aschebrock and Kümmel), HSE06 and r²SCAN with spin–orbit coupling, all from that structure and any moments, with no further search. Spin–orbit coupling is left out unless it's named. The interpolated bands were cut into sheets at a row of energies, for a thermal mean at 295 K, and Chambers's formula was summed over the electrons' semiclassical orbits on them, without magnetic breakdown. Except in any section on phonons, the scattering isn't calculated. Every state is assumed to have either the same mean free path λ or the same relaxation time, whose size then cancels from the weak-field Hall coefficient. In r²SCAN with spin–orbit coupling the sheets are the program's coarser ones, since the run with the usual ones failed. The Hall tensors for assumed scattering in r²SCAN with spin–orbit coupling, at 295 K, and any bands' parts of them, come instead from further runs, in which our own code summed the weak-field limit of Chambers's formula over the sheets' triangles, with no orbits. Those sheets were cut at the usual accuracy, though in r²SCAN with spin–orbit coupling without the program's optional refinement.", "definitions": "The Hall tensor R is that of E = (R B) × J, and is negative for electrons. Its mean is a third of its trace. The Hall density is 1/|eR|, from that mean, and counts the carriers only for a single round pocket. ρλ is the resistivity times an equal path, and its mean is that of the mean conductivity. The Hall mobility is the size of the mean R over the mean resistivity, so in an anisotropic metal it mixes directions. It's left out where the anisotropy is extreme, or puts it above the mobility for every choice of axes. The ballistic conductance is per area of the named plane. x lies along a, y in the plane of a and b, and z at right angles to both.", "tests": "Our tests, as shares of a Hall tensor's largest component (or of 0.5e-10 m³/C, if that is more), for assumed scattering: in the main method, finer meshes and sheets moved about 4,000 metals' tensors at 0 K by a median 0.3%, about one in 100 by over 10%, and the worst by 56%. Our own sum over the triangles stands in for the orbits where the usual sheets failed, where ρλ differs over tenfold between directions, or where the tensors at 0 and 295 K lie very far apart. In PBEsol, VASP with BoltzTraP2 repeated 131 cells of up to 8 atoms within a median 2.5% for equal paths and 5% for equal times, though a tenth were over about 20% off, and the worst 73%. The finer settings moved the mean transverse magnetoresistance at 100 T nm by a median 0.3% of itself and up to 20%, where it's over 0.001%. HSE06's k-mesh is twice as coarse as the others', and neither it nor the phonons' meshes were tested.", "lab_check": "Our Hall coefficients missed their lab check, which was fixed beforehand for equal paths. In 15 nonmagnetic compounds at room temperature, two of them silicides and none an aluminide, the main method's differed from the measured ones by a median 59%, with one sign wrong, and 5 of 14 elements' signs were wrong too. For equal times the compounds' differed by 57%, with no sign wrong. With the phonons' own scattering they differed by 39%, with no sign wrong, in the 14 that gave a value. Most of the measurements are of films or were read off figures, and three doubtful ones were left out. Other studies of three of our worst misses, which we looked for only afterwards, differ from those used by up to tenfold and lie nearer to ours, so these figures may overstate our errors up to twofold.", "series": ["Crystals in P-62m with 3+3 Pd and 1+2 X in the primitive cell: Hall coefficients"], "doubts": ["Some of these results are doubtful; see the notes after them."], "with_the_phonons'_scattering": "Its phonons weren't calculated, so its stability is unchecked too.", "Hall_coefficient_at_295_K_for_assumed_scattering_1e-10_m3_C": {"r²SCAN": {"equal_mean_free_paths": {"field along a": 4.84, "field along c": -2.85, "mean": 2.27}, "equal_relaxation_times": {"field along a": 2.01, "field along c": -4.96, "mean": -0.312}}, "PBEsol": {"equal_mean_free_paths": {"field along a": 4.9, "field along c": -3.1, "mean": 2.23}, "equal_relaxation_times": {"field along a": 1.96, "field along c": -5.39, "mean": -0.493}}, "LAK": {"equal_mean_free_paths": {"field along a": 4.8, "field along c": -2.91, "mean": 2.23}, "equal_relaxation_times": {"field along a": 1.98, "field along c": -4.84, "mean": -0.291}}, "HSE06": {"equal_mean_free_paths": {"field along a": 4.92, "field along c": -4.01, "mean": 1.95}, "equal_relaxation_times": {"field along a": 2.36, "field along c": -6.03, "mean": -0.436}}, "r²SCAN with spin–orbit coupling": {"equal_mean_free_paths": {"field along a": 4.93, "field along c": -3.3, "mean": 2.19}, "equal_relaxation_times": {"field along a": 2.16, "field along c": -5.19, "mean": -0.289}}}, "its_mean_for_equal_paths": {"sign": "All 5 methods with a value have it positive, though they share that assumption.", "range_across_methods_1e-10_m3_C": 0.32, "as_percent_of_their_mean_size": 15.0, "equal_times_give_the_opposite_sign_in": ["r²SCAN", "PBEsol", "LAK", "HSE06", "r²SCAN with spin–orbit coupling"]}, "by_band_in_r²SCAN_for_equal_paths": {"about": "The bands near the Fermi level, upwards in energy, but for those with next to no part. Two that a screw axis sticks together on a face of the zone count as one.", "bands": [{"percent_of_the_conductivity": 16.6, "part_of_the_mean_Hall_coefficient_1e-10_m3_C": 3.56}, {"percent_of_the_conductivity": 45.0, "part_of_the_mean_Hall_coefficient_1e-10_m3_C": 2.44}, {"percent_of_the_conductivity": 27.3, "part_of_the_mean_Hall_coefficient_1e-10_m3_C": -2.17}, {"percent_of_the_conductivity": 11.1, "part_of_the_mean_Hall_coefficient_1e-10_m3_C": -1.56}]}, "magnetoresistance": {"about": "The rise of the resistivity in a field, in % and to no finer than 0.001, for equal paths. It depends only on the field times the path. A mean is over fields and currents along x, y and z. These values have no lab check.", "transverse_mean": {"r²SCAN": {"100 T nm": 2.4, "1000 T nm": 55.0}, "PBEsol": {"100 T nm": 2.4, "1000 T nm": 54.0}, "LAK": {"100 T nm": 2.4, "1000 T nm": 55.0}, "HSE06": {"100 T nm": 2.3, "1000 T nm": 53.0}, "r²SCAN with spin–orbit coupling": {"100 T nm": 2.3, "1000 T nm": 54.0}}, "longitudinal_mean": {"r²SCAN": {"100 T nm": 0.75, "1000 T nm": 13.0}, "PBEsol": {"100 T nm": 0.74, "1000 T nm": 13.0}, "LAK": {"100 T nm": 0.73, "1000 T nm": 13.0}, "HSE06": {"100 T nm": 0.71, "1000 T nm": 13.0}, "r²SCAN with spin–orbit coupling": {"100 T nm": 0.7, "1000 T nm": 13.0}}, "in_r²SCAN_at_100_T_nm": {"field along x": {"current along x": 0.93, "current along y": 2.1, "current along z": 3.0}, "field along y": {"current along x": 2.1, "current along y": 0.87, "current along z": 3.1}, "field along z": {"current along x": 2.1, "current along y": 2.1, "current along z": 0.46}}}, "Fermi_surface": {"r²SCAN": {"rho_lambda_1e-16_ohm_m2": {"along a": 19.9, "along c": 13.4, "mean": 17.1}, "mean_speed_1e5_m_s": 8.36, "ballistic_conductance_1e15_S_m2": {"(0001)": 0.522, "(10-10)": 0.398, "(11-20)": 0.4, "(10-11)": 0.481}}, "PBEsol": {"rho_lambda_1e-16_ohm_m2": {"along a": 20.6, "along c": 13.3, "mean": 17.4}, "mean_speed_1e5_m_s": 7.8, "ballistic_conductance_1e15_S_m2": {"(0001)": 0.521, "(10-10)": 0.387, "(11-20)": 0.389, "(10-11)": 0.478}}, "LAK": {"rho_lambda_1e-16_ohm_m2": {"along a": 19.5, "along c": 13.6, "mean": 17.0}, "mean_speed_1e5_m_s": 8.51, "ballistic_conductance_1e15_S_m2": {"(0001)": 0.519, "(10-10)": 0.403, "(11-20)": 0.406, "(10-11)": 0.48}}, "HSE06": {"rho_lambda_1e-16_ohm_m2": {"along a": 20.8, "along c": 13.6, "mean": 17.7}, "mean_speed_1e5_m_s": 9.87, "ballistic_conductance_1e15_S_m2": {"(0001)": 0.509, "(10-10)": 0.381, "(11-20)": 0.382, "(10-11)": 0.469}}, "r²SCAN with spin–orbit coupling": {"rho_lambda_1e-16_ohm_m2": {"along a": 20.1, "along c": 13.4, "mean": 17.2}, "mean_speed_1e5_m_s": 8.24, "ballistic_conductance_1e15_S_m2": {"(0001)": 0.52, "(10-10)": 0.393, "(11-20)": 0.396, "(10-11)": 0.479}}}, "at_0_K": {"Hall_coefficient_1e-10_m3_C": {"r²SCAN": {"equal_mean_free_paths": {"field along a": 4.84, "field along c": -2.82, "mean": 2.29}, "equal_relaxation_times": {"field along a": 2.02, "field along c": -4.96, "mean": -0.306}}}, "largest_change_of_a_component_with_finer_meshes_and_sheets_in_r²SCAN": {"equal_mean_free_paths": {"1e-10_m3_C": 0.003, "percent_of_the_largest_component": 0.1}, "equal_relaxation_times": {"1e-10_m3_C": 0.008, "percent_of_the_largest_component": 0.2}}}, "copper_calculated_likewise": {"Hall_coefficient_at_295_K_1e-10_m3_C": {"with_the_phonons'_scattering": {"r²SCAN": -0.399, "PBEsol": -0.389, "RPBE": -0.477}, "equal_mean_free_paths": {"r²SCAN": -0.357, "PBEsol": -0.358, "LAK": -0.35, "HSE06": -0.375}, "equal_relaxation_times": {"r²SCAN": -0.452, "PBEsol": -0.453, "LAK": -0.444, "HSE06": -0.472}}, "transverse_magnetoresistance_at_100_T_nm_percent": {"r²SCAN": 0.027, "PBEsol": 0.027, "LAK": 0.027, "HSE06": 0.028}}, "structure_in_r²SCAN": {"conventional_cell": {"lengths_A": [6.6807, 6.6807, 3.5015], "angles_deg": [90.0, 90.0, 120.0]}, "primitive_vectors_A": [[6.6807, 0.0, 0.0], [-3.3403, 5.7856, 0.0], [0.0, 0.0, 3.5015]], "fractional_sites": [["Pd", 0.3927, 0.0, 0.0], ["Pd", 0.0, 0.3927, 0.0], ["Pd", 0.6073, 0.6073, 0.0], ["Pd", 0.7324, 0.0, 0.5], ["Pd", 0.0, 0.7324, 0.5], ["Pd", 0.2676, 0.2676, 0.5], ["Ge", 0.0, 0.0, 0.0], ["Ge", 0.3333, 0.6667, 0.5], ["Ge", 0.6667, 0.3333, 0.5]]}, "notes_on_the_results": {"doubts": ["The mean Hall coefficient's sign depends on the scattering: r²SCAN's for equal paths is the opposite of that for equal times, and so may be wrong.", "In r²SCAN its bands' parts of the mean Hall coefficient for equal paths nearly cancel, so unequal scattering could change even its sign."]}, "run_times": ["r²SCAN relaxation of the crystal, with a search for lower electronic states, in our DFT code (9 atoms): 139 s on 32 vCPUs (Intel Xeon).", "r²SCAN Fermi sheets at 295 K, with their orbits in a magnetic field, in our DFT code (9 atoms): 294 s on 16 vCPUs (AMD EPYC 9755).", "r²SCAN Fermi sheets at 0 K, with their orbits in a magnetic field, in our DFT code, 2 runs (9 atoms): 33 to 43 s each on 16 vCPUs (AMD EPYC, Intel Xeon).", "PBEsol Fermi sheets at 295 K, with their orbits in a magnetic field, in our DFT code (9 atoms): 173 s on 16 vCPUs (Intel Xeon).", "LAK Fermi sheets at 295 K, with their orbits in a magnetic field, in our DFT code (9 atoms): 261 s on 16 vCPUs (Intel Xeon).", "HSE06 Fermi sheets at 295 K, with their orbits in a magnetic field, in our DFT code (9 atoms): 162 s on 16 vCPUs (AMD EPYC).", "r²SCAN with spin–orbit coupling Fermi sheets at 295 K, with their orbits in a magnetic field, in our DFT code, in which at least one calculation stopped for want of memory: 284 s on 16 vCPUs (Intel Xeon).", "r²SCAN with spin–orbit coupling Fermi sheets at 295 K, with their orbits in a magnetic field, in our DFT code (9 atoms): 90 s on 16 vCPUs (Intel Xeon).", "r²SCAN with spin–orbit coupling Fermi sheets at 295 K, for the sum over their triangles, in our DFT code (9 atoms): 197 s on 16 vCPUs (Intel Xeon)."]}